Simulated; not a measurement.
{"formula": "W", "space_group": "Im-3m", "property": "the elastic constants, and the bulk, shear and Young's moduli", "method": {"name": "small strains, starting from the crystal as relaxed in revPBE+D3", "program": "our DFT code", "run_in": "revPBE+D3", "as_run": ["Our DFT code strained the relaxed crystal, in revPBE+D3."], "in_general": "The cell is strained slightly along each independent direction, its atoms are relaxed, and the elastic constants are read from the stresses, in the ground state's own method and magnetic order. The moduli are Hill's means for a dense polycrystal at 0 K. They say how a perfect crystal gives at first, and nothing of when it yields or breaks. Our DFT code, VASP or ABINIT gives the forces and stresses, and our own scripts fit the constants to them. Outside our DFT code they also relax the atoms, and they correct VASP's stress for its cutoff."}, "notes": ["Our DFT code strained the relaxed crystal, in revPBE+D3."], "values": {"bulk_modulus_in_GPa": 328, "shear_modulus_in_GPa": 168, "Young's_modulus_in_GPa": 431}, "structure": {"cell": {"a": 3.149}, "sites": [["W", "2a", 0, 0, 0]], "relaxed_in": "revPBE+D3", "starting_structure": "a measured one from the Crystallography Open Database"}, "notes_on_the_results": {"notes": ["Elastic constants in GPa (atoms relaxed under strains of about 2%): C₁₁ = 561, C₁₂ = 211, C₄₄ = 164.", "A polycrystal, by Hill's mean: bulk modulus 328 GPa, shear modulus 168 GPa, Young's modulus 431 GPa, Poisson's ratio 0.28."]}, "run_times": {"this_calculation": ["Our DFT code, revPBE+D3 relaxation in a fixed cell for the elastic constants, 2 runs (1 atom, 30×30×30 k-mesh, 1 step): 6 to 12 s each on 4 vCPUs."]}}